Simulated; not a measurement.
{"formula": "FePd2Se6", "space_group": "C2/m", "property": "relaxed structure and formation energy", "method": {"name": "r²SCAN+rVV10", "program": "dft", "known_error": "On layered crystals in our tests, it missed measured formation enthalpies by 0.08 eV per atom and volumes by 1.9% on average. Its competing phases and elements may have used any of our builds. Put on one zero, their energies agreed within 0.13 meV per atom in nine of ten, but about one magnetic run in fifty ended in another state."}, "notes": ["A learned potential took the relaxation's first steps, and DFT finished it. No distortion of lower symmetry was looked for, except any that an order of spins or orbitals brings, so the crystal may be unstable against one.", "The hull is built from a list of measured and predicted phases of these elements, in the same method. Most of those were relaxed by a learned potential and then loosely by DFT, which in a few left the potential's cell as it was.", "In our tests the cohesive energies of 22 transition metals missed by 0.4 eV per atom on average, and a compound carries its elements' errors in proportion.", "The states at the Fermi level are averaged over about 0.1 eV.", "A label such as Se1 counts that element's sites, in the structure's order.", "Our list of phases has no other structure of this formula, so none was compared.", "Without a U, r²SCAN+rVV10 can turn an insulating sulfide or selenide with moments into a metal, as r²SCAN did GaV₄S₈ in our tests, though most such metals had no gap in HSE06 either.", "r²SCAN+rVV10 can give a metal moments that are too large, or that the real one lacks, and can choose the wrong order."], "caution": "Some of these results are doubtful; see the notes after them.", "structure": {"cell": {"a": 11.399, "b": 3.633, "c": 11.806, "beta": 128.32}, "sites": [["Fe", "2a", 0, 0, 0], ["Pd", "4i", 0.3353, 0, 0.6691], ["Se", "4i", 0.0901, 0, 0.4205], ["Se", "4i", 0.2388, 0, 0.24], ["Se", "4i", 0.4213, 0, 0.0783]], "relaxed_in": "r²SCAN+rVV10", "before_relaxation": {"source": "a calculated one from the Alexandria database", "space_group": "C2/m", "cell": {"a": 11.088, "b": 3.752, "c": 10.866, "beta": 117.54}, "sites": [["Fe", "2a", 0, 0, 0], ["Pd", "4i", 0.3358, 0, 0.671], ["Se", "4i", 0.109, 0, 0.4529], ["Se", "4i", 0.2166, 0, 0.2028], ["Se", "4i", 0.4425, 0, 0.1067]]}}, "values": {"formation_energy_eV_per_atom": -0.262, "energy_above_hull_meV_per_atom": 67, "cohesive_energy_eV_per_atom": 3.6, "band_gap_eV": 0.0, "states_at_fermi_level_per_eV_per_atom": 0.27, "unenhanced_sommerfeld_coefficient_mJ_per_K2_per_mol_of_atoms": 0.64, "density_g_per_cm3": 6.43, "volume_Å3_per_atom": 21.31, "magnetic_order": "antiferromagnetic", "kind_of_order_is_decided_in_this_method": true, "net_moment_μB_per_formula_unit": 0.0, "dimensions_of_bonding": 2, "is_polar": false, "nearest_neighbours_Å": {"Fe–Se": 2.42, "Pd–Se": 2.5}, "neighbours": {"Fe": "6 Se (2 at 2.42 and 4 at 2.45 Å) [FeSe₆ octahedron, angles 84 to 96°]", "Pd": "6 Se (3 at 2.50, 2 at 2.51 and 1 at 2.52 Å) [PdSe₆ octahedron, angles 85 to 95°]", "Se1": "3 Pd at 2.50 Å", "Se2": "1 Fe at 2.42 Å and 2 Pd at 2.51 Å", "Se3": "2 Fe at 2.45 Å and 1 Pd at 2.52 Å"}, "shortest_distances_of_other_pairs_Å": {"Fe–Pd": 3.6, "Fe–Fe": 3.63, "Pd–Pd": 3.63}, "lowest_mixture_of_other_formulas": [{"formula": "PdSe2", "space_group": "P-3m1", "share_of_atoms": 0.667, "formation_energy_eV_per_atom": -0.323, "structure_is_by_analogy": true}, {"formula": "FeSe2", "space_group": "Pnnm", "share_of_atoms": 0.333, "formation_energy_eV_per_atom": -0.341, "structure_is_from": "the Materials Project"}], "energy_above_that_mixture_meV_per_atom": 67}, "notes_on_the_results": {"notes": ["Through its 6 Se, Fe shares edges with 2 Fe and 4 Pd. Through its 6 Se, Pd shares edges with 2 Fe and 4 Pd.", "The strongest bonds, judged by their lengths, form layers, and the shortest contact between those is Se–Se at 3.54 Å.", "The formation energy is relative to ferromagnetic bcc Fe, fcc Pd (ferromagnetic in r²SCAN+rVV10, unlike the real metal; the moments lower that metal by about 10 meV per Pd atom) and trigonal Se.", "The PdSe₂ in the mixture lies 9 meV per atom below a measured form, which is in space group Pbca (COD 1539273).", "In its magnetic order, a distortion strains the crystal by up to 0.6% and shifts atoms by up to 0.02 Å, which is averaged out in the structure that is given.", "It has no gap, as the valence and conduction bands overlap, by at least 0.48 eV."]}, "run_times": {"relaxation_and_ground_state": ["The learned potential PET-OMat, first guess at the structure, which DFT may not use (9 atoms): 11 s on 4 vCPUs (AMD EPYC).", "r²SCAN+rVV10 single point (9 atoms, 48 k-points, spin-polarised): 16 s on 4 vCPUs (AMD EPYC).", "r²SCAN+rVV10 single point, 21 runs (light settings): from 9 s (9 atoms, 288 k-points) to 3.4 min (36 atoms, 72 k-points, spin-polarised) on 16 vCPUs, summing to 18 min.", "r²SCAN+rVV10 relaxation, 5 runs (spin-polarised): from 38 s (9 atoms, 240 k-points, 7 steps) to 2.0 min (18 atoms, 270 k-points, 5 steps) on 16 vCPUs (AMD EPYC), summing to 6.0 min.", "r²SCAN+rVV10 single point with band energies, 3 runs (18 atoms, 270 k-points, spin-polarised): from 2.2 min (bands at 15 k-points) to 5.0 min (bands at 319 k-points) on 16 vCPUs, summing to 9.5 min.", "Together these used 8.9 vCPU-hours."]}}